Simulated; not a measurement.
{"formula": "K4NiO4", "space_group": "P4_2/nmc", "property": "effective masses", "method": {"name": "r²SCAN+U without spin–orbit coupling or phonons, as the bare bands' conductivity masses, averaged over each edge's carriers at 300 K", "program": "The DFT code and BoltzTraP2 26.3.1"}, "notes": ["A carrier's mass is the harmonic mean over directions.", "The distance to the next band is the least at one k-point, among the states within 0.1 eV of the edge.", "The moments are held in their order, which a real crystal may have lost at 300 K. Another order, even of nearly the same energy, can halve or double a heavy mass.", "Values are capped at 50 mₑ. A heavier mass is only rough, and the interpolation's noise can make it far too light.", "These masses can depend strongly on the U, and with the same U two codes differed by a quarter in one of our tests. Real carriers in such a crystal may hop as small polarons, which are left out.", "The remaining notes are on the crystal's structure and ground state.", "In our tests on oxides, the gap in r²SCAN with a U missed measured ones by 0.5 eV on average, and was about as often too wide as too narrow.", "r²SCAN+U can choose the wrong magnetic order, or give one to a crystal that really has none."], "caution": "Some of these results are doubtful; see the notes after them.", "values": {"electron_mass_mₑ": 16, "electron_masses_by_direction_mₑ": {"in the ab plane": 12, "along c": "over 50"}, "electron_density_of_states_mass_mₑ": 12, "effective_density_of_conduction_states_at_300_K_per_cm3": 1.1e+21, "conduction_bottom_at": "A", "distance_to_the_next_conduction_band_of_its_spin_eV": 0.9, "hole_mass_mₑ": "over 50", "hole_masses_by_direction_mₑ": {"in the ab plane": "over 50", "along c": "over 50"}, "hole_density_of_states_mass_mₑ": 22, "effective_density_of_valence_states_at_300_K_per_cm3": 2.6e+21, "valence_top_at": "M", "distance_to_the_next_valence_band_of_its_spin_eV": 0.15}, "structure": {"origin_choice": 2, "cell": {"a": 7.375, "c": 5.831}, "sites": [["K", "8g", 0.25, 0.0308, 0.6156], ["Ni", "2a", 0.75, 0.25, 0.75], ["O", "8g", 0.25, 0.5462, 0.0741]], "relaxed_in": "r²SCAN+U (U = 2.4 eV on Ni)", "starting_structure": "a calculated one from the Alexandria database"}, "ground_state": {"method": "r²SCAN+U", "program": "dft", "energy_above_hull_meV_per_atom": 67, "magnetic_order": "antiferromagnetic"}, "notes_on_the_results": {"notes": ["The conduction band comes within 0.02 eV of its bottom at M too.", "Electrons, whose edge lies at A: 11.8 mₑ in the ab plane and 61 along c, with a harmonic mean of 16.2. Their band comes within 0.02 eV of that edge at M, where the gap counts as direct. Their density-of-states mass, with all bands and valleys, is 12.3 mₑ. At the edge's own wavevector, the next band of its spin lies 1.05 eV higher. Among the states within 0.1 eV of the edge, that vertical distance falls to about 0.90 eV.", "Holes, whose edge lies at M: 130 mₑ in the ab plane and 99 along c, with a harmonic mean of 120. Their density-of-states mass, with all bands and valleys, is 22.2 mₑ. At the edge's own wavevector, the next band of its spin lies 0.20 eV lower. Among the states within 0.1 eV of the edge, that vertical distance falls to about 0.15 eV.", "HSE06 puts the valence top at Z, so the holes' masses may differ from these.", "The gap of these bands, 0.66 eV, is well under HSE06's, 1.91, but HSE06 can overstate the gaps of such compounds, so either may be the nearer."], "on_the_method": {"known_error": "We have no test on magnets or on bands as narrow as its electrons' and holes', whose masses depend strongly on the functional and the U, and whose real carriers often hop as small polarons."}}, "run_times": {"this_property": ["r²SCAN+U single point with band energies, 4 runs (18 atoms, 175 k-points, spin-polarised): from 55 s (bands at 27 k-points) to 2.1 min (bands at 320 k-points) on 16 vCPUs (Intel Xeon), summing to 6.2 min.", "BoltzTraP2, band interpolation and Boltzmann transport (18 atoms, 16 bands, 57 irreducible k-points): 7 s on 4 vCPUs (AMD EPYC).", "Together these used 99 vCPU-minutes."]}}